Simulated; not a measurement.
{"formula": "Ca5Pt2Au", "space_group": "I4/mcm", "property": "plasma frequency and Fermi velocity", "method": {"name": "r²SCAN", "program": "The DFT code and BoltzTraP2 26.3.1", "known_error": "In our tests on 28 metals, its plasma frequencies missed the measured ones by 13% in the median and were mostly too high, most of all in the magnets Fe and FeSn, at 1.7 and 2.6 times the measured."}, "notes": ["BoltzTraP2 interpolated the bands from 851 irreducible k-points. The sums over the Fermi surface are at 300 K, without spin–orbit coupling. The plasma frequency is Drude's, unscreened. All electrons are taken to have one mean free path λ, which isn't calculated. Correlations that make electrons heavier are left out."], "structure": {"cell": {"a": 7.673, "c": 14.276}, "sites": [["Ca", "4c", 0, 0, 0], ["Ca", "16l", 0.1709, 0.6709, 0.1375], ["Pt", "8h", 0.3729, 0.8729, 0], ["Au", "4a", 0, 0, 0.25]], "relaxed_in": "r²SCAN", "starting_structure": "a calculated one from the Alexandria database"}, "values": {"plasma_frequency_eV": 2.79, "rms_fermi_velocity_1e5_m_per_s": 3.64, "resistivity_times_mean_free_path_1e-16_ohm_m2": 25.1, "lowest_plasma_frequency_eV": 2.61, "highest_plasma_frequency_eV": 2.88, "resistivity_times_mean_free_path_along_best_axis_1e-16_ohm_m2": 24.2, "resistivity_times_mean_free_path_along_worst_axis_1e-16_ohm_m2": 27.2}, "ground_state": {"method": "r²SCAN", "program": "dft", "energy_above_hull_meV_per_atom": 0, "magnetic_order": "none"}, "notes_on_the_results": {"notes": ["The plasma frequency is 2.88 eV in the ab plane and 2.61 along c, with a root mean square of 2.79. On their own k-mesh, these sums have 0.59 states per eV and atom at the Fermi level.", "The resistivity times λ is 24.2 × 10⁻¹⁶ Ω m² in the ab plane and 27.2 along c, with a harmonic mean of 25.1."]}, "run_times": {"this_property": ["r²SCAN single point with band energies, 9 runs (16 atoms, 5×5×5 k-mesh): from 11 s (bands at 27 k-points) to 63 s (bands at 851 k-points) on 16 vCPUs (AMD EPYC), summing to 5.1 min.", "BoltzTraP2, band interpolation and Boltzmann transport, 5 runs (16 atoms, 8 bands): from 3 s (27 irreducible k-points) to 9 s (851 irreducible k-points) on 4 vCPUs (AMD EPYC), summing to 22 s.", "Together these used 83 vCPU-minutes."]}}